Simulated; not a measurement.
{"formula": "ErNiAl2", "space_group": "Cmcm", "property": "plasma frequency and Fermi velocity", "method": {"name": "r²SCAN", "program": "Our DFT code and BoltzTraP2 26.3.1", "known_error": "In our tests on 28 metals, its plasma frequencies missed the measured ones by 13% in the median and were mostly too high, most of all in the magnets Fe and FeSn, at 1.7 and 2.6 times the measured."}, "notes": ["BoltzTraP2 interpolated the bands from 672 irreducible k-points. The sums over the Fermi surface are at 300 K, without spin–orbit coupling. The plasma frequency is Drude's, unscreened. All electrons are taken to have one mean free path λ, which isn't calculated. Correlations that make electrons heavier are left out.", "The remaining notes are on the crystal's structure and ground state.", "Er is calculated as trivalent, with its 4f electrons held in the core, so their moment and levels are left out. Its PAW file is pslibrary's, regenerated with an added f projector that was set by agreement with VASP."], "values": {"plasma_frequency_eV": 4.01, "rms_fermi_velocity_1e5_m_per_s": 5.27, "resistivity_times_mean_free_path_1e-16_ohm_m2": 17.2, "lowest_plasma_frequency_eV": 3.17, "highest_plasma_frequency_eV": 4.88, "resistivity_times_mean_free_path_along_best_axis_1e-16_ohm_m2": 11.8, "resistivity_times_mean_free_path_along_worst_axis_1e-16_ohm_m2": 25.8}, "structure": {"cell": {"a": 4.02, "b": 10.051, "c": 6.816}, "sites": [["Er", "4c", 0, 0.0613, 0.25], ["Ni", "4c", 0, 0.7848, 0.25], ["Al", "8f", 0, 0.3428, 0.0546]], "relaxed_in": "r²SCAN", "starting_structure": "a calculated one from the Materials Project"}, "ground_state": {"method": "r²SCAN", "program": "our DFT code", "energy_above_hull_meV_per_atom": 0, "magnetic_order_without_4f_moments": "none"}, "notes_on_the_results": {"notes": ["The plasma frequency is 4.88 eV along a, 3.80 along b and 3.17 along c, with a root mean square of 4.01. On their own k-mesh, these sums have 0.38 states per eV and atom at the Fermi level.", "The resistivity times λ is 11.8 × 10⁻¹⁶ Ω m² along a, 19.5 along b and 25.8 along c, with a harmonic mean of 17.2."]}, "run_times": {"this_property": ["Our DFT code, r²SCAN single point with band energies (8 atoms, 320 k-points, bands at 102 k-points): 17 s on 4 vCPUs (AMD EPYC).", "Our DFT code, r²SCAN single point with band energies, 4 runs (8 atoms, 320 k-points): from 10 s (bands at 264 k-points) to 17 s (bands at 320 k-points) on 16 vCPUs (AMD EPYC), summing to 51 s.", "BoltzTraP2, band interpolation and Boltzmann transport, 3 runs (8 atoms, 4 bands): from 6 s (264 irreducible k-points) to 8 s (672 irreducible k-points) on 4 vCPUs (AMD EPYC), summing to 21 s.", "Together these used 16 vCPU-minutes."]}}